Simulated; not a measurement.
{"formula": "Sr10FeRu4O20", "space_group": "I4/m", "property": "Bader charges", "method": {"name": "r²SCAN+U (U = 2.5 eV on Fe), with Bader's analysis of the density", "program": "our DFT code", "known_error": "In our tests on over 100 crystals, our DFT code's and VASP's mean charges of an element differed by 0.01 e in the median, and by about 0.3 e at most, in perchlorates, where our DFT code's match a calculation with all the electrons."}, "notes": ["Sites are numbered by element in the order of the structure's list, and are given only where an element's atoms differ by 0.05 e or more.", "A Bader charge is not an oxidation state: in a salt it's usually smaller, and in an alloy it also counts how the atoms share the space.", "Our own script averages the atoms' charges, and gives any maximum of the density on a bond between two like atoms of a non-metal or metalloid to those atoms.", "Electrons between the atoms, as in an electride, count as an atom's unless the density has a maximum there.", "The remaining notes are on the crystal's structure and ground state.", "r²SCAN+U can choose the wrong magnetic order, or give one to a crystal that really has none."], "caution": "The crystal's structure or ground state is in some doubt; see the notes after the results.", "structure": {"cell": {"a": 8.734, "c": 12.608}, "sites": [["Sr", "4e", 0, 0, 0.3545], ["Sr", "16i", 0.0991, 0.2964, 0.145], ["Fe", "2a", 0, 0, 0], ["Ru", "8h", 0.1988, 0.5999, 0], ["O", "4c", 0, 0.5, 0], ["O", "4e", 0, 0, 0.1612], ["O", "8h", 0.1, 0.7963, 0], ["O", "8h", 0.2996, 0.399, 0], ["O", "16i", 0.1011, 0.2988, 0.3391]], "relaxed_in": "r²SCAN+U (U = 2.5 eV on Fe)", "starting_structure": "a guess, made by putting other elements into another crystal's structure, and relaxing or resizing it with learned potentials"}, "values": {"mean_charges_e": {"Sr": 1.6, "Fe": 1.9, "Ru": 1.89, "O": -1.27}, "charges_of_unlike_sites_e": {"O1": -1.16, "O2": -1.43, "O3": -1.24, "O4": -1.18, "O5": -1.32}, "mean_basin_volumes_Å3": {"Sr": 16.4, "Fe": 7.2, "Ru": 10.0, "O": 13.5}}, "ground_state": {"method": "r²SCAN+U", "program": "our DFT code", "energy_above_hull_meV_per_atom": 0, "magnetic_order": "ferromagnetic", "kind_of_order_is_decided_in_this_method": false}, "notes_on_the_results": {"notes": ["The remaining notes are on the crystal's structure and ground state.", "The magnetic order is undecided, since the lowest states are too close to rank with confidence.", "The crystal comes out as a metal with its U, which suits insulators: a U favours moments, and an order of charges or orbitals that would open a gap can be missed.", "The ground state leaves out spin–orbit coupling, which is strong on Ru, and can change or remove the moments, and with them the order and any gap."]}, "run_times": {"this_property": ["Our DFT code, r²SCAN+U single point with Bader charges (35 atoms, 200 k-points, spin-polarised): 94 s on 16 vCPUs (AMD EPYC)."]}}